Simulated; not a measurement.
{"molecule": "WO(OH)2", "what": "How dihydroxooxotungsten ionises, takes up an electron and breaks into ions, in the gas", "formula": "H2O3W", "ligands": {"OH": "hydroxo"}, "about": "Each species is calculated as one molecule in vacuum, in its lowest form found. Molecules are chosen to fill series, and some have never been made.", "series": ["The ions of MO(OH)2, in the gas", "The ions of W(O)X2, in the gas", "The ions of WOₙ(OH)2, in the gas", "The ions of WO(OH)ₙ, in the gas", "Ions by the loss of O from MO(OH)2, in the gas", "Ions by the loss of O from W(O)X2, in the gas", "Ions by the loss of O from WO(OH)ₙ, in the gas", "Ions by the loss of OH from MO(OH)2, in the gas", "Ions by the loss of X from W(O)X2, in the gas", "Ions by the loss of OH from WOₙ(OH)2, in the gas"], "method": {"program": "PySCF 2.15.1, with density fitting. Our own code converges most of its orbitals, by direct minimisation, moves the atoms, and does some of its sums in a faster order.", "structures": "Relaxed in ωB97X-D3(BJ) and def2-TZVP (def2-SVP on C and H past 12 atoms), with core potentials beyond Kr, and with diffuse s and p functions for an anion. Differences of its forces gave the harmonic vibrations. Hirshfeld's charges and spins rest on spherical, spin-restricted Hartree–Fock atoms in their ground configurations, with fractional fillings.", "search": "A neutral's shapes, conformers and spins were searched with the learned potential OrbMol-v2, and then with DFT. Each ion was relaxed in its likely spins, first in def2-SVP, from the neutral's structure, from forms that the potential proposed and, with up to 8 atoms, from stretched and bent ones. It's the lowest form that any start reached, even if its bonds changed. Other isomers weren't searched for, and may lie lower.", "energies": "Differences of single points on those structures, with all electrons and scalar relativity (X2C), in x2c-TZVPPall with diffuse s, p and d functions (on H, x2c-TZVPall with a diffuse s). Each electronic state is the lowest found in ωB97X-D3(BJ), and the other methods start from it. Open shells are unrestricted, and so is a singlet where that was found to lower it. The main method is ωB97M-V, whose VV10 term is added after convergence, and B2GP-PLYP is a double hybrid. Each species has the spin that is lowest in ωB97M-V, unless all three other functionals put another lower. PBE0, and r²SCAN more so, tend to spread a hole or an extra electron too widely, which makes such ions too stable. An anion counts only if it holds its electron, in ωB97M-V and at its own structure, since the energy of one that doesn't depends on the basis.", "CCSD(T)": "On BHandHLYP's determinant of the same state, in x2c-QZVPPall with diffuse s to f functions (on H, x2c-TZVPPall with diffuse s and p). The empty orbitals are cut to the natural ones with fillings over about 10⁻⁴, and MP2 adds the rest. The valence is correlated, with the outer core of groups 1 to 12 and the filled d shell of groups 13 and 14. It isn't extrapolated to a complete basis.", "shared_terms": "Every method's value includes the same spin–orbit shift, from two-component X2C with Boettger's screening, in a split-valence basis, with 30% exact and 70% non-collinear Slater exchange, whose spin part is scaled where a transition metal's spin would otherwise change. In tests that scaling itself lowered a state by up to 0.14 eV (2% of an ionisation energy), and which states had it isn't recorded. The shift can also miss much of a degenerate level's lowering, which matters most in small radicals of heavy metals. Adiabatic values and thresholds are for 0 K, with the same unscaled zero-point energies. Vertical ones have none. An affinity is positive where the anion lies below the neutral.", "neutrals_whose_search_was_refined_in_PBE0-D3(BJ)_in_dft": ["OH"]}, "checks_against_measurements": ["On 24 measured vertical ionisation energies of transition metals' compounds (d⁰ and d¹⁰ halides and oxides, metallocenes and two carbonyls), ωB97M-V is off by a mean of 0.22 eV (2.3%), which passes the limit of 5% that was set beforehand, as do its trends. It had no case like this one, so this counts as unchecked.", "On 23 measured adiabatic ionisation energies of transition metals' compounds (small oxides, carbonyls, Cp compounds and three monofluorides), ωB97M-V is off by a mean of 0.22 eV (2.9%), which passes the limit of 5% that was set beforehand, as do its trends. It had no case like this one, so this counts as unchecked.", "On 36 measured adiabatic electron affinities of transition metals' compounds (mostly oxides and carbonyls, with only two halides), ωB97M-V is off by a mean of 0.20 eV (9.8%), which passes the limit of 12% that was set beforehand, as do its trends. It had no case like this one, so this counts as unchecked.", "On 14 measured vertical detachment energies (two thirds of them of metal halides' closed-shell anions), ωB97M-V is off by a mean of 0.13 eV (2.7%), but that is too few to judge. It gave no value for 1 more. Its mean signed error is -2.0%, and its largest is 0.22 eV. Its differences between related molecules are 17% off, and 5 of the 5 that are clearly not zero have the right sign. The other methods' mean errors are PBE0-D3(BJ) 11.1% on 14, r²SCAN-D4 15.0% on 14, B2GP-PLYP-D3(BJ) 5.4% on 14, CCSD(T) 1.2% on 14.", "On 16 measured thresholds of dissociative ionisation (of halomethanes, three hydrides and three carbonyls), ωB97M-V is off by a mean of 0.25 eV (2.1%), which passes the limit of 3% that was set beforehand, as do its trends. It had no case like this one, so this counts as unchecked.", "Vertical affinities and the other thresholds have no check of their own."], "check_of_the_search": "120 of these molecules, of up to 25 atoms, were drawn at random and calculated again from other starts, with twice the search. Of 63 main-group ones, 59 kept their ionisation energies and adiabatic affinity within 0.05 eV (about 0.5% of an ionisation energy), and in 1 a value changed by over 0.2 eV or only one search found the ion. Of 57 with a transition metal, 54 kept their ionisation energies and adiabatic affinity within 0.05 eV (about 0.5% of an ionisation energy), and in none a value changed by over 0.2 eV or only one search found the ion.", "check_in_a_second_code": "Psi4 1.11 repeated ωB97M-V's single points for 56 small molecules drawn at random, from its own first guess and with no search for the electronic state. Of 99 adiabatic ionisation energies and affinities, 88 agree within 0.02 eV (about 0.2% of an ionisation energy, or 1% of an affinity), and 9 differ by over 0.1 eV. In 8 of those Psi4's total energies are the higher, as they would be if it stopped in a higher state. The median difference is 0.3 meV. ", "doubts": ["Some of these results are doubtful; see the notes after them."], "ionisation": {"vertical_ionisation_energy": {"eV": {"ωB97M-V": 8.13, "PBE0-D3(BJ)": 7.94, "r²SCAN-D4": 7.79, "B2GP-PLYP-D3(BJ)": 7.95, "CCSD(T)": 8.03}, "agreement": "They agree on its sign, and span 0.34 eV (4% of ωB97M-V's).", "of_which_eV": {"spin–orbit": 0.07}}, "adiabatic_ionisation_energy": {"eV": {"ωB97M-V": 7.95, "PBE0-D3(BJ)": 7.76, "r²SCAN-D4": 7.64, "B2GP-PLYP-D3(BJ)": 7.8, "CCSD(T)": 7.92}, "agreement": "They agree on its sign, and span 0.31 eV (4% of ωB97M-V's).", "of_which_eV": {"zero-point": 0.01, "spin–orbit": 0.03}}, "the_ion's_relaxation_from_the_neutral's_structure_in_ωB97M-V_eV": -0.16, "the_orbital_that_is_emptied_in_ωB97M-V": {"percent_on": {"W 5d": 62, "W 6s": 34}, "rms_radius_Å": 1.4, "without_that_electron_it_is_a": "doublet"}}, "attachment": {"vertical_electron_affinity": {"eV": {"ωB97M-V": 0.16, "PBE0-D3(BJ)": 0.23, "r²SCAN-D4": 0.15, "B2GP-PLYP-D3(BJ)": 0.14, "CCSD(T)": 0.16}, "agreement": "They agree on its sign, and span 0.09 eV (56% of ωB97M-V's).", "of_which_eV": {"spin–orbit": -0.03}}, "adiabatic_electron_affinity": {"eV": {"ωB97M-V": 0.84, "PBE0-D3(BJ)": 0.89, "r²SCAN-D4": 0.86, "B2GP-PLYP-D3(BJ)": 0.84, "CCSD(T)": 0.91}, "agreement": "They agree on its sign, and span 0.07 eV (8% of ωB97M-V's).", "of_which_eV": {"zero-point": 0.03, "spin–orbit": -0.06}}, "anion's_vertical_detachment_energy": {"eV": {"ωB97M-V": 1.49, "PBE0-D3(BJ)": 1.48, "r²SCAN-D4": 1.33, "B2GP-PLYP-D3(BJ)": 1.5, "CCSD(T)": 1.58}, "agreement": "They agree on its sign, and span 0.25 eV (17% of ωB97M-V's).", "of_which_eV": {"spin–orbit": -0.17}}, "the_ion's_relaxation_from_the_neutral's_structure_in_ωB97M-V_eV": -0.68, "the_extra_electron's_orbital_in_the_relaxed_anion_in_ωB97M-V": {"percent_on": {"W 5d": 83, "W 6s": 7, "O 2p": 5}, "rms_radius_Å": 1.4, "note": "One of the two states is a broken-symmetry singlet, which can make this orbital too local.", "without_that_electron_it_is_a": "singlet"}}, "breaking": {"a_threshold_is": "The least energy that an electron has to bring, for two parts at rest in their lowest forms. An ion can appear later than that, since no barrier or rate of breaking is calculated, and attachment happens only at the molecule's resonances, which aren't calculated either. A negative threshold means that the step gives out energy. To break a bond into neutrals or an ion pair, an electron usually has to excite the molecule first, which can take several eV more than the energy given. Only the breaks that are listed were calculated, and another, such as one within a ligand or the loss of H2 or HX, may need less.", "breaks": [{"parts": [{"species": "W(OH)2", "name": "dihydroxotungsten", "spins": {"W(OH)2": "triplet", "W(OH)2⁺": "quartet", "W(OH)2⁻": "quartet"}, "in_ωB97M-V_eV": {"adiabatic ionisation energy": 7.22, "adiabatic electron affinity": 0.36}}, {"species": "O", "name": "oxygen atom", "spins": {"O": "triplet", "O⁺": "quartet", "O⁻": "doublet"}, "in_ωB97M-V_eV": {"adiabatic ionisation energy": 13.79, "adiabatic electron affinity": 1.47}}], "thresholds": [{"bond dissociation energy at 0 K": "WO(OH)2 → W(OH)2 + O", "eV": {"ωB97M-V": 7.36, "PBE0-D3(BJ)": 7.5, "r²SCAN-D4": 8.01, "B2GP-PLYP-D3(BJ)": 7.71, "CCSD(T)": 7.62}, "agreement": "They agree on its sign, and span 0.65 eV (9% of ωB97M-V's).", "of_which_eV": {"zero-point": -0.07, "spin–orbit": 0.03}}, {"dissociative ionisation": "e⁻ + WO(OH)2 → W(OH)2⁺ + O + 2 e⁻", "eV": {"ωB97M-V": 14.58, "PBE0-D3(BJ)": 14.32, "r²SCAN-D4": 14.61, "B2GP-PLYP-D3(BJ)": 14.72, "CCSD(T)": 14.61}, "agreement": "They agree on its sign, and span 0.40 eV (3% of ωB97M-V's).", "of_which_eV": {"zero-point": -0.05, "spin–orbit": 0.09}, "dissociation_energy_of_WO(OH)2⁺_into_these_in_ωB97M-V_eV": 6.63}, {"dissociative ionisation": "e⁻ + WO(OH)2 → W(OH)2 + O⁺ + 2 e⁻", "eV": {"ωB97M-V": 21.14, "PBE0-D3(BJ)": 21.33, "r²SCAN-D4": 21.7, "B2GP-PLYP-D3(BJ)": 21.36, "CCSD(T)": 21.12}, "agreement": "They agree on its sign, and span 0.58 eV (3% of ωB97M-V's).", "of_which_eV": {"zero-point": -0.07, "spin–orbit": 0.03}, "dissociation_energy_of_WO(OH)2⁺_into_these_in_ωB97M-V_eV": 13.2}, {"dissociative attachment": "e⁻ + WO(OH)2 → W(OH)2⁻ + O", "eV": {"ωB97M-V": 6.99, "PBE0-D3(BJ)": 7.02, "r²SCAN-D4": 7.48, "B2GP-PLYP-D3(BJ)": 7.36, "CCSD(T)": 7.1}, "agreement": "They agree on its sign, and span 0.49 eV (7% of ωB97M-V's).", "of_which_eV": {"zero-point": -0.13, "spin–orbit": 0.1}, "dissociation_energy_of_WO(OH)2⁻_into_these_in_ωB97M-V_eV": 7.83}, {"dissociative attachment": "e⁻ + WO(OH)2 → W(OH)2 + O⁻", "eV": {"ωB97M-V": 5.89, "PBE0-D3(BJ)": 6.14, "r²SCAN-D4": 6.52, "B2GP-PLYP-D3(BJ)": 6.33, "CCSD(T)": 6.23}, "agreement": "They agree on its sign, and span 0.63 eV (11% of ωB97M-V's).", "of_which_eV": {"zero-point": -0.07, "spin–orbit": 0.03}, "dissociation_energy_of_WO(OH)2⁻_into_these_in_ωB97M-V_eV": 6.72}, {"ion pair": "e⁻ + WO(OH)2 → W(OH)2⁺ + O⁻ + e⁻", "eV": {"ωB97M-V": 13.11, "PBE0-D3(BJ)": 12.95, "r²SCAN-D4": 13.12, "B2GP-PLYP-D3(BJ)": 13.35, "CCSD(T)": 13.22}, "agreement": "They agree on its sign, and span 0.40 eV (3% of ωB97M-V's).", "of_which_eV": {"zero-point": -0.05, "spin–orbit": 0.09}}]}, {"parts": [{"species": "WO(OH)", "name": "hydroxooxotungsten", "spins": {"WO(OH)": "quartet", "WO(OH)⁺": "triplet", "WO(OH)⁻": "triplet"}, "in_ωB97M-V_eV": {"adiabatic ionisation energy": 8.08, "adiabatic electron affinity": 1.54}}, {"species": "OH", "name": "hydroxyl radical", "spins": {"OH": "doublet", "OH⁺": "triplet", "OH⁻": "singlet"}, "in_ωB97M-V_eV": {"adiabatic ionisation energy": 12.98, "adiabatic electron affinity": 1.7}}], "thresholds": [{"bond dissociation energy at 0 K": "WO(OH)2 → WO(OH) + OH", "eV": {"ωB97M-V": 5.36, "PBE0-D3(BJ)": 5.08, "r²SCAN-D4": 5.18, "B2GP-PLYP-D3(BJ)": 5.41, "CCSD(T)": 5.31}, "agreement": "They agree on its sign, and span 0.33 eV (6% of ωB97M-V's).", "of_which_eV": {"zero-point": -0.14, "spin–orbit": 0.08}}, {"dissociative ionisation": "e⁻ + WO(OH)2 → WO(OH)⁺ + OH + 2 e⁻", "eV": {"ωB97M-V": 13.45, "PBE0-D3(BJ)": 13.18, "r²SCAN-D4": 13.2, "B2GP-PLYP-D3(BJ)": 13.36, "CCSD(T)": 13.41}, "agreement": "They agree on its sign, and span 0.27 eV (2% of ωB97M-V's).", "of_which_eV": {"zero-point": -0.13, "spin–orbit": 0.02}, "dissociation_energy_of_WO(OH)2⁺_into_these_in_ωB97M-V_eV": 5.5}, {"dissociative ionisation": "e⁻ + WO(OH)2 → WO(OH) + OH⁺ + 2 e⁻", "eV": {"ωB97M-V": 18.34, "PBE0-D3(BJ)": 18.04, "r²SCAN-D4": 18.18, "B2GP-PLYP-D3(BJ)": 18.34, "CCSD(T)": 18.24}, "agreement": "They agree on its sign, and span 0.30 eV (2% of ωB97M-V's).", "of_which_eV": {"zero-point": -0.18, "spin–orbit": 0.08}, "dissociation_energy_of_WO(OH)2⁺_into_these_in_ωB97M-V_eV": 10.39}, {"dissociative attachment": "e⁻ + WO(OH)2 → WO(OH)⁻ + OH", "eV": {"ωB97M-V": 3.82, "PBE0-D3(BJ)": 3.83, "r²SCAN-D4": 4.07, "B2GP-PLYP-D3(BJ)": 3.98, "CCSD(T)": 3.83}, "agreement": "They agree on its sign, and span 0.25 eV (7% of ωB97M-V's).", "of_which_eV": {"zero-point": -0.16, "spin–orbit": 0.06}, "dissociation_energy_of_WO(OH)2⁻_into_these_in_ωB97M-V_eV": 4.66}, {"dissociative attachment": "e⁻ + WO(OH)2 → WO(OH) + OH⁻", "eV": {"ωB97M-V": 3.66, "PBE0-D3(BJ)": 3.5, "r²SCAN-D4": 3.57, "B2GP-PLYP-D3(BJ)": 3.67, "CCSD(T)": 3.53}, "agreement": "They agree on its sign, and span 0.17 eV (5% of ωB97M-V's).", "of_which_eV": {"zero-point": -0.13, "spin–orbit": 0.08}, "dissociation_energy_of_WO(OH)2⁻_into_these_in_ωB97M-V_eV": 4.5}, {"ion pair": "e⁻ + WO(OH)2 → WO(OH)⁺ + OH⁻ + e⁻", "eV": {"ωB97M-V": 11.74, "PBE0-D3(BJ)": 11.6, "r²SCAN-D4": 11.58, "B2GP-PLYP-D3(BJ)": 11.62, "CCSD(T)": 11.63}, "agreement": "They agree on its sign, and span 0.16 eV (1% of ωB97M-V's).", "of_which_eV": {"zero-point": -0.12, "spin–orbit": 0.02}}]}], "notes": ["In ωB97M-V the lowest dissociative ionisation here is e⁻ + WO(OH)2 → WO(OH)⁺ + OH + 2 e⁻, at 13.45 eV. It's the lowest in the other methods too.", "In ωB97M-V the lowest dissociative attachment here is e⁻ + WO(OH)2 → WO(OH) + OH⁻, at 3.66 eV. It's the lowest in the other methods too."]}, "structures": [{"species": "WO(OH)2", "spin": "singlet", "spins_relaxed": ["singlet", "triplet"], "starts_relaxed": {"by the learned potential": 66, "by DFT": 11}, "in_ωB97X-D3(BJ)": {"parts": [{"part": "W", "count": 1, "Hirshfeld_charge_e": 0.53}, {"part": "O", "count": 1, "distances_Å": {"W–O": 1.682}, "Hirshfeld_charge_e": -0.34}, {"part": "OH", "count": 2, "distances_Å": {"W–O": 1.862}, "Hirshfeld_charge_e": -0.1}], "angles_degrees": {"O–W–O": [118, 125]}, "zero_point_energy_eV": 0.792, "harmonic_wavenumbers_cm⁻¹": "137 184 228 393 439 451 476 752 770 1084 3930 3935", "atoms_Å": "W 0.000 0.000 0.000; O -1.373 0.905 0.356; O 0.735 -1.027 1.368; H 0.480 -1.157 2.283; O 0.676 0.096 -1.731; H 0.403 0.577 -2.515"}}, {"species": "WO(OH)2⁺", "spin": "doublet", "⟨S²⟩_in_ωB97M-V": 0.75, "starts_relaxed": {"by the learned potential": 26, "by DFT": 7}, "in_ωB97X-D3(BJ)": {"parts": [{"part": "W", "count": 1, "Hirshfeld_charge_e": 1.12, "Hirshfeld_spin": 0.98}, {"part": "O", "count": 1, "distances_Å": {"W–O": 1.661}, "Hirshfeld_charge_e": -0.2, "Hirshfeld_spin": 0.0}, {"part": "OH", "count": 2, "distances_Å": {"W–O": 1.812}, "Hirshfeld_charge_e": 0.04, "Hirshfeld_spin": 0.01}], "angles_degrees": {"O–W–O": [115, 123]}, "zero_point_energy_eV": 0.8, "harmonic_wavenumbers_cm⁻¹": "103 189 266 336 354 554 599 855 858 1132 3826 3838", "atoms_Å": "W 0.000 0.000 0.000; O -1.530 0.606 0.222; O 0.530 -1.191 1.258; H 0.327 -1.792 1.987; O 0.533 -0.082 -1.730; H 0.329 -0.060 -2.674"}}, {"species": "WO(OH)2⁻", "spin": "doublet", "⟨S²⟩_in_ωB97M-V": 0.76, "spins_relaxed": ["doublet", "quartet"], "starts_relaxed": {"by the learned potential": 52, "by DFT": 9}, "in_ωB97X-D3(BJ)": {"parts": [{"part": "W", "count": 1, "Hirshfeld_charge_e": 0.09, "Hirshfeld_spin": 0.93}, {"part": "O", "count": 1, "distances_Å": {"W–O": 1.717}, "Hirshfeld_charge_e": -0.47, "Hirshfeld_spin": -0.02}, {"part": "OH", "count": 2, "distances_Å": {"W–O": 1.957}, "Hirshfeld_charge_e": -0.31, "Hirshfeld_spin": 0.05}], "angles_degrees": {"O–W–O": [118, 121]}, "zero_point_energy_eV": 0.761, "harmonic_wavenumbers_cm⁻¹": "157 168 194 330 371 578 611 639 670 994 3778 3785", "atoms_Å": "W 0.000 0.000 0.000; O -1.302 1.044 0.401; O 0.750 -1.231 1.324; H 1.468 -0.799 1.805; O 0.681 -0.108 -1.832; H 1.392 0.535 -1.957"}}], "notes_on_the_results": {"doubts": ["CCSD(T) is unsure, since its triples move it by 0.63 eV for e⁻ + WO(OH)2 → W(OH)2⁺ + O + 2 e⁻.", "The methods disagree on the spin of W(OH)2: the singlet is lower in r²SCAN-D4, by up to 0.12 eV. The relaxed W(OH)2 is taken as the triplet in every method.", "The methods disagree on the spin of WO(OH)⁻: the singlet is lower in r²SCAN-D4, by up to 0.05 eV. The relaxed WO(OH)⁻ is taken as the triplet in every method.", "In ωB97M-V, WO(OH)2 at the anion's structure is a mixture of spins (⟨S²⟩ is 0.57, against 0.00 for a pure singlet), and no energy is corrected for that."]}, "run_times": ["search over shapes, conformers and spins, with the learned potential OrbMol-v2, 3 runs (4 to 6 atoms): 15 to 54 s each on 4 vCPUs (AMD EPYC, Intel Xeon).", "ωB97X-D3(BJ) relaxations of a neutral species, with its vibrations, and its single points in four functionals and with spin–orbit coupling, and its ions at that structure, its Hartree–Fock orbitals and its dipole in small fields, in PySCF, 5 runs (1 to 6 atoms): 21 to 1,226 s each on 4 vCPUs (AMD EPYC).", "CCSD(T) in a quadruple-zeta basis, in PySCF, 6 runs (6 atoms): 110 to 692 s each on 16 vCPUs (AMD EPYC, Intel Xeon).", "search over the ions' shapes, conformers and spins, with the learned potential OrbMol-v2, 3 runs (4 to 6 atoms): 30 to 42 s each on 4 vCPUs (AMD EPYC, Intel Xeon).", "ωB97X-D3(BJ) relaxations of a cation, with its vibrations, and its single points in four functionals and with spin–orbit coupling, in PySCF, 5 runs (1 to 6 atoms): 7 to 553 s each on 4 vCPUs (AMD EPYC).", "ωB97X-D3(BJ) relaxations of an anion, with its vibrations, and its single points in four functionals and with spin–orbit coupling, in PySCF, 5 runs (1 to 6 atoms): 10 to 907 s each on 4 vCPUs (AMD EPYC).", "CCSD(T) in a quadruple-zeta basis, in PySCF, 11 runs (4 to 5 atoms): 154 to 365 s each on 8 vCPUs (AMD EPYC).", "CCSD(T) in a quadruple-zeta basis, in PySCF, 6 runs (1 to 2 atoms): 5 to 10 s each on 4 vCPUs (AMD EPYC).", "a repeat of a neutral's Hartree–Fock orbitals, in PySCF (6 atoms): 7 s on 16 vCPUs (Intel Xeon).", "a repeat of two charges' ωB97M-V single points, for the orbital between them, in PySCF (6 atoms): 77 s on 4 vCPUs (Intel Xeon)."]}